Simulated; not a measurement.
{"formula": "CsAgPaTe4", "space_group": "P2_1/m", "property": "plasma frequency and Fermi velocity", "method": {"name": "r²SCAN+rVV10", "program": "The DFT code and BoltzTraP2 26.3.1", "known_error": "In our tests on 28 metals, its plasma frequencies missed the measured ones by 13% in the median and were mostly too high, most of all in the magnets Fe and FeSn, at 1.7 and 2.6 times the measured."}, "notes": ["BoltzTraP2 interpolated the bands from 342 irreducible k-points. The sums over the Fermi surface are at 300 K, without spin–orbit coupling. The plasma frequency is Drude's, unscreened. All electrons are taken to have one mean free path λ, which isn't calculated. Correlations that make electrons heavier are left out.", "In reality an actinide's 5f bands are much changed by spin–orbit coupling and by correlation, which are left out, so these figures are only a rough guide wherever those bands reach the Fermi level.", "The remaining notes are on the crystal's structure and ground state.", "Few compounds of Pa have been made, so a missing competing phase is likelier than usual.", "DFT can miss strong correlation in the 5f bands of protactinium, so the real states at the Fermi level may be quite different."], "caution": "Some of these results are doubtful; see the notes after them.", "structure": {"cell": {"a": 7.691, "b": 6.301, "c": 10.445, "beta": 110.38}, "sites": [["Cs", "2e", 0.1977, 0.25, 0.0489], ["Ag", "2e", 0.7311, 0.25, 0.685], ["Pa", "2e", 0.2755, 0.25, 0.5606], ["Te", "2e", 0.5321, 0.25, 0.8499], ["Te", "2e", 0.5565, 0.25, 0.407], ["Te", "4f", 0.0294, 0.5102, 0.6904]], "relaxed_in": "r²SCAN+rVV10", "starting_structure": "a calculated one from the Alexandria database"}, "values": {"plasma_frequency_eV": 1.88, "rms_fermi_velocity_1e5_m_per_s": 5.0, "resistivity_times_mean_free_path_1e-16_ohm_m2": 72.8, "lowest_plasma_frequency_eV": 0.04, "highest_plasma_frequency_eV": 3.25, "resistivity_times_mean_free_path_along_best_axis_1e-16_ohm_m2": 24.4, "resistivity_times_mean_free_path_along_worst_axis_1e-16_ohm_m2": null}, "ground_state": {"method": "r²SCAN+rVV10", "program": "dft", "energy_above_hull_meV_per_atom": 41, "magnetic_order": "none"}, "notes_on_the_results": {"notes": ["The plasma frequency is 3.25 eV along b, 0.17 along a and 0.04 normal to the ab plane, with a root mean square of 1.88. On their own k-mesh, these sums have 0.18 states per eV and atom at the Fermi level.", "The resistivity times λ is 24.4 × 10⁻¹⁶ Ω m² along b, 6800 along a and 95000 normal to the ab plane, with a harmonic mean of 72.8. A product of over 999 isn't given as a value, since it is only rough, and the k-mesh's noise can make it far too low.", "A plasma frequency under 0.2 eV may be mostly the k-mesh's noise.", "Its free electrons move almost only along one direction. Such a metal often opens a gap by a Peierls distortion, which needs a larger cell or less symmetry than the relaxation allows.", "The remaining notes are on the crystal's structure and ground state.", "Spin–orbit coupling takes the ground state's density of states at the Fermi level from 0.19 to 0.33 per eV per atom."]}, "run_times": {"this_property": ["r²SCAN+rVV10 single point with band energies, 5 runs (14 atoms, 96 k-points): from 29 s (bands at 53 k-points) to 65 s (bands at 320 k-points) on 16 vCPUs (Intel Xeon), summing to 4.3 min.", "BoltzTraP2, band interpolation and Boltzmann transport, 3 runs (14 atoms, 8 bands): from 3 s (144 irreducible k-points) to 4 s (53 irreducible k-points) on 4 vCPUs (AMD EPYC), summing to 10 s.", "Together these used 69 vCPU-minutes."]}}